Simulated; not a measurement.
{"material": "ZnO with Se on 8.33% of the anion sites, stress-free", "series": ["ZnO with n Se on anion sites, in a cell of 48 formula units, stress-free: the number n changes"], "method": "Plane-wave PAW DFT in our DFT code, with static nuclei, in a neutral periodic cell of 48 formula units, Zn48O44Se4. Structures were searched with the learned potential PET-MAD, which also proposed the steps, and relaxed on r²SCAN+rVV10's forces at the k-point (¼, ¼, ¼). Values in r²SCAN, PBEsol and LDA are each relaxed again in that functional, on its own lattice, and HSE06's are single points on the r²SCAN+rVV10 structures. Energies, gaps and charges are taken on four k-points that include Γ, after a search for lower electronic states, which also tries spin in the main method, and in the others if the gap is narrow. A gap is between the last filled and the first empty level there, a defect's included. The smooth cutoff is centred at 570 eV, or 510 eV in HSE06. The cell's size and c/a are free, and it keeps its hexagonal shape. Coordinations are Hoppe's effective ones, with their weighted bond lengths. The dopants' and vacancies' sites aren't searched again in the reversed state, so it can differ in energy. Uniform reversal is a climbing elastic band on which the columns of atoms along c are held in step. The atoms are otherwise free. A barrier is its top over the starting state. That top wasn't tested for a second unstable direction, so a lower way may lie beside it. The polarisation is half the charge that a reversal moves along c, by Berry phases. Those phases, and the images' and the reversed state's energies, are at (¼, ¼, ¼). The steepest slope is the field along c at which the band's own path would run downhill throughout. Nothing is relaxed in a field, so it only estimates the intrinsic coercive field. Real films switch by nuclei and moving walls, at lower fields. The free path holds no atoms, and its barrier depends on the cell's size. It was searched with PET-MAD, on which its way between the saddles rests. The other methods have only the saddle that is highest in the main one.", "known_errors": ["The checks against measurements give mean differences, for r²SCAN+rVV10 unless another method is named. Our marks were set beforehand. A value's is in brackets, and changes between compositions or stresses have to be within 50% of their size, with 80% going the right way.", "The polarisation, against the remanent one of AlScN, AlBN, AlYN, AlGdN, GaScN and ZnMgO films: 7% off on 15 values (mark 10%); the changes are 37% off; 6 of 6 go the right way. This met our marks.", "The steepest slope of a uniform reversal's energy against its polarisation, in stress-free cells, against alloy films' coercive fields: 4.0 times as large on 9 values (mark 50%). This missed our marks. In clamped AlScN it's 6 times. Films switch by nuclei and moving walls.", "That slope's relative changes, against those of coercive fields: the changes are 39% off; 12 of 14 go the right way. This met our marks.", "Barriers have no measured values. Other dopants weren't checked, nor the effects of vacancies.", "VASP's r²SCAN+rVV10 differs by 1% on 6 barriers (of 228 meV per formula unit on average).", "In undoped crystals, on 24 barriers (of 409 meV per formula unit on average), the differences from the RPA are 3% for r²SCAN+rVV10, 4% for r²SCAN, 8% for PBEsol, 4% for LDA and 2% for HSE06.", "The free path is searched twice, the second time harder, and the lower sound one is kept. ", "Our DFT code warns that the Berry phases' mesh is coarse, but 2×2×4 k-points changed 7 polarisations by 0.2% at most.", "Another quasi-random arrangement of the dopants changed 12 uniform barriers by 4% on average, and 19 meV per formula unit at most."], "starting_state": {"r²SCAN+rVV10": {"a_A": 3.282, "c_A": 5.298, "c_over_a": 1.614, "mean_u": 0.3789, "least_and_most_buckling_of_a_column_A": [0.23, 0.72], "volume_per_cation_site_A3": 24.72, "by_element": {"Zn": {"coordination": 3.8, "bond_A": 1.982, "bader_charge_e": 1.25}, "O": {"coordination": 4.0, "bond_A": 1.976, "bader_charge_e": -1.28}, "Se": {"coordination": 4.3, "bond_A": 2.397, "bader_charge_e": -0.9}}}, "gap_eV": {"r²SCAN+rVV10": 1.17, "HSE06": 2.28}}, "uniform_reversal": {"by the layered hexagonal structure": {"motion": "Each buckled layer flattens, and buckles the other way.", "barrier_meV_per_formula_unit": {"r²SCAN+rVV10": 173.7, "r²SCAN": 180.3, "PBEsol": 175.4, "LDA": 183.8, "HSE06": 190.7}, "polarisation_uC_per_cm2": {"r²SCAN+rVV10": 81.8, "r²SCAN": 81.3, "PBEsol": 81.7, "LDA": 84.2}, "steepest_slope_as_a_field_there_and_back_MV_per_cm": {"r²SCAN+rVV10": [24.3, 24.3], "r²SCAN": [24.8, 24.8], "PBEsol": [24.1, 24.1], "LDA": [26.1, 26.0]}, "reversed_state's_energy_meV_per_formula_unit": {"r²SCAN+rVV10": 0.0, "r²SCAN": 0.0, "PBEsol": 0.0, "LDA": 0.0}, "r²SCAN+rVV10": {"anions'_mean_travel_against_the_cations_A": 1.283, "effective_charge_of_an_anion_over_that_travel_e": -1.97, "images": {"charge_switched_uC_per_cm2": [0.0, 5.7, 12.9, 23.0, 38.1, 58.5, 81.8, 105.1, 125.5, 140.7, 150.8, 158.0, 163.7], "energy_meV_per_formula_unit": [0.0, 9.4, 34.6, 71.6, 116.1, 157.0, 174.2, 157.1, 116.2, 71.8, 34.7, 9.5, 0.0], "largest_force_left_eV_per_A": 0.03}}, "top": {"r²SCAN+rVV10": {"a_A": 3.453, "c_A": 4.67, "c_over_a": 1.352, "mean_u": 0.5, "least_and_most_buckling_of_a_column_A": [0.0, 0.0], "volume_per_cation_site_A3": 24.11, "by_element": {"Zn": {"coordination": 3.7, "bond_A": 2.014, "bader_charge_e": 1.27}, "O": {"coordination": 3.7, "bond_A": 1.999, "bader_charge_e": -1.3}, "Se": {"coordination": 5.0, "bond_A": 2.357, "bader_charge_e": -0.87}}}, "gap_eV": {"r²SCAN+rVV10": 1.31, "HSE06": 2.32}}}}, "lowest_free_path_found": {"search": "PET-MAD relaxed 10 paths, towards 1 reversed state. The one that was kept, by its r²SCAN+rVV10 top, began as the route by the layered hexagonal structure, taken by single columns. It has 20 high summits in PET-MAD, of which r²SCAN+rVV10 refined 1.", "barrier_meV_per_formula_unit": {"r²SCAN+rVV10": 66.9, "r²SCAN": 61.7, "PBEsol": 60.0, "LDA": 66.9, "HSE06": 56.2}, "r²SCAN+rVV10": {"barrier_eV_per_cell": 3.21, "barrier_over_the_lowest_uniform_one": 0.39, "columns_at_the_top": {"under a fifth of the way": 7, "on their way": 2, "over four fifths of the way": 15}}, "top": {"r²SCAN+rVV10": {"a_A": 3.308, "c_A": 5.325, "c_over_a": 1.61, "mean_u": 0.5448, "least_and_most_buckling_of_a_column_A": [-0.69, 0.72], "volume_per_cation_site_A3": 25.23, "by_element": {"Zn": {"coordination": 3.7, "bond_A": 1.978, "bader_charge_e": 1.25}, "O": {"coordination": 3.9, "bond_A": 1.973, "bader_charge_e": -1.29}, "Se": {"coordination": 4.3, "bond_A": 2.389, "bader_charge_e": -0.89}}}, "gap_eV": {"r²SCAN+rVV10": 1.14, "HSE06": 2.12}}}, "changes": {"from": "ZnO, stress-free", "the barrier to uniform reversal by the layered hexagonal structure, in meV per formula unit": {"r²SCAN+rVV10": 66.1, "r²SCAN": 61.5, "PBEsol": 53.7, "LDA": 59.4, "HSE06": 59.5, "methods_agree_on_the_sign": "yes"}, "the barrier on the lowest free path found, in meV per formula unit": {"r²SCAN+rVV10": 0.0, "r²SCAN": -0.2, "PBEsol": 0.2, "LDA": -0.3, "HSE06": 0.5, "methods_agree_on_the_sign": "too close to tell"}, "the polarisation that reverses by the layered hexagonal structure, in μC/cm²": {"r²SCAN+rVV10": -3.6, "r²SCAN": -3.6, "PBEsol": -3.9, "LDA": -4.1, "methods_agree_on_the_sign": "yes"}}, "r²SCAN+rVV10_structure_at_the_top_by_the_layered_hexagonal_structure": {"cell_A": [[10.358, 0.0, 0.0], [0.0, 11.961, 0.0], [0.0, 0.0, 9.339]], "fractional_positions": {"Zn": "0.9989 0.9830 0.9698; 0.1660 0.2479 0.9697; 0.9722 0.1403 0.2199; 0.1711 0.4536 0.2195; 0.9989 0.9830 0.4698; 0.1660 0.2479 0.4697; 0.9722 0.1403 0.7199; 0.1711 0.4536 0.7196; 0.0277 0.5263 0.9695; 0.1753 0.7560 0.9697; 0.0011 0.6837 0.2196; 0.1708 0.9185 0.2197; 0.0277 0.5263 0.4695; 0.1753 0.7560 0.4697; 0.0011 0.6837 0.7196; 0.1708 0.9185 0.7197; 0.3351 0.0009 0.9697; 0.5009 0.2508 0.9697; 0.3556 0.1559 0.2196; 0.4991 0.4158 0.2197; 0.3351 0.0009 0.4697; 0.5009 0.2508 0.4697; 0.3556 0.1559 0.7196; 0.4991 0.4158 0.7197; 0.3401 0.5069 0.9697; 0.4995 0.7533 0.9697; 0.3377 0.6742 0.2197; 0.5005 0.9134 0.2197; 0.3401 0.5069 0.4697; 0.4995 0.7533 0.4697; 0.3377 0.6742 0.7197; 0.5005 0.9134 0.7197; 0.6623 0.9925 0.9697; 0.8289 0.2130 0.9699; 0.6599 0.1598 0.2198; 0.8341 0.4189 0.2197; 0.6623 0.9925 0.4697; 0.8289 0.2130 0.4699; 0.6599 0.1598 0.7198; 0.8341 0.4189 0.7197; 0.6444 0.5107 0.9698; 0.8292 0.7482 0.9697; 0.6649 0.6658 0.2197; 0.8247 0.9106 0.2198; 0.6444 0.5107 0.4698; 0.8292 0.7482 0.4697; 0.6649 0.6658 0.7197; 0.8247 0.9106 0.7198", "O": "0.9957 0.9805 0.2198; 0.9960 0.1451 0.4699; 0.1765 0.4315 0.4695; 0.9957 0.9805 0.7198; 0.9960 0.1451 0.9699; 0.1765 0.4315 0.9695; 0.0040 0.5215 0.2195; 0.1727 0.7542 0.2197; 0.0043 0.6861 0.4696; 0.1719 0.9186 0.4697; 0.0040 0.5215 0.7195; 0.1727 0.7542 0.7197; 0.0043 0.6861 0.9696; 0.1719 0.9186 0.9697; 0.3376 0.9952 0.2197; 0.5053 0.2520 0.2197; 0.3410 0.1634 0.4696; 0.4947 0.4147 0.4697; 0.3376 0.9952 0.7197; 0.5053 0.2520 0.7197; 0.3410 0.1634 0.9696; 0.4947 0.4147 0.9697; 0.3446 0.5114 0.2197; 0.5032 0.7513 0.2197; 0.3363 0.6713 0.4697; 0.4968 0.9154 0.4697; 0.3446 0.5114 0.7197; 0.5032 0.7513 0.7197; 0.3363 0.6713 0.9697; 0.4968 0.9154 0.9697; 0.6637 0.9953 0.2198; 0.8235 0.2351 0.2199; 0.6554 0.1553 0.4698; 0.6637 0.9953 0.7198; 0.8235 0.2351 0.7199; 0.6554 0.1553 0.9698; 0.6590 0.5033 0.2198; 0.8282 0.7481 0.2197; 0.6624 0.6715 0.4697; 0.8273 0.9125 0.4698; 0.6590 0.5033 0.7198; 0.8282 0.7481 0.7197; 0.6624 0.6715 0.9697; 0.8273 0.9125 0.9698", "Se": "0.1578 0.2561 0.2197; 0.1578 0.2561 0.7197; 0.8421 0.4106 0.4697; 0.8421 0.4106 0.9697"}}, "run_times": ["one route's r²SCAN+rVV10 relaxations and elastic bands in our DFT code, with starts and steps from PET-MAD (96 atoms): 684 s on 8 vCPUs (AMD EPYC 9755).", "a search for paths with PET-MAD, and its r²SCAN+rVV10 saddles in our DFT code, 2 runs (96 atoms): 2,040 to 2,727 s each on 16 vCPUs (AMD EPYC 9755, Intel Xeon 6975P-C).", "r²SCAN+rVV10 single points in our DFT code, with a search for lower electronic states and Bader charges (96 atoms): 1,035 s on 8 vCPUs (AMD EPYC 9755).", "the phases, bands and saddle relaxed again in r²SCAN, in our DFT code, with steps from PET-MAD (96 atoms): 589 s on 8 vCPUs (AMD EPYC 9755).", "r²SCAN single points in our DFT code, with a search for lower electronic states (96 atoms): 221 s on 8 vCPUs (AMD EPYC 9755).", "the phases, bands and saddle relaxed again in PBEsol, in our DFT code, with steps from PET-MAD (96 atoms): 461 s on 8 vCPUs (AMD EPYC 9755).", "PBEsol single points in our DFT code, with a search for lower electronic states (96 atoms): 599 s on 8 vCPUs (AMD EPYC 9755).", "the phases, bands and saddle relaxed again in LDA, in our DFT code, with steps from PET-MAD (96 atoms): 611 s on 8 vCPUs (AMD EPYC 9755).", "LDA single points in our DFT code, with a search for lower electronic states (96 atoms): 481 s on 8 vCPUs (AMD EPYC 9755).", "HSE06 single points in our DFT code, with a search for lower electronic states (96 atoms): 98 s on one H100.", "r²SCAN+rVV10 single points in our DFT code, with a search for lower electronic states and Berry phases (96 atoms): 219 s on 8 vCPUs (AMD EPYC 9755).", "r²SCAN single points in our DFT code, with a search for lower electronic states and Berry phases (96 atoms): 226 s on 8 vCPUs (AMD EPYC 9755).", "PBEsol single points in our DFT code, with a search for lower electronic states and Berry phases (96 atoms): 179 s on 8 vCPUs (AMD EPYC 9755).", "LDA single points in our DFT code, with a search for lower electronic states and Berry phases (96 atoms): 192 s on 8 vCPUs (AMD EPYC 9755)."]}